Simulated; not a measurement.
{"series": "Permittivity and gap: perovskite CaTiO₃ with 1 Na for Ca in 8 formula units, made neutral, with its cations in a quasi-random order, stress-free", "what_changes": "what makes it neutral", "about": "These values are gathered from the members' own records, and the series may have further members that aren't given here. A pair of members is compared in the methods that have both. The methods disagree on it if two put it in opposite orders, each by more than any stated margin, and it's otherwise too close to tell if one is within that margin. Signs are counted likewise. A percentage is null where the mean size is within the margin. Agreement between methods doesn't show that they're right.", "quantities": [{"quantity": "1000 over the mean static permittivity", "methods_and_checks": ["DFT in VASP at 0 K, in small ordered cells, from structures that the learned potential PET-MAD proposed. Each functional has its own relaxations. A ferroelectric cell's permittivity is that of one frozen domain. So a dopant or strain that makes it more polar can lower it here, and yet raise it at room temperature, by bringing the Curie point nearer. No such permittivity has a check against measurements. Of the checks against measurements that bear on such cells, r²SCAN+rVV10 passed 2 and missed 3, as the members' records say. It missed the check of changes with doping and alloying. A doped cell is one arrangement in one shape of cell, either of which can decide the sign of a change. Undoped CaTiO₃'s permittivity in r²SCAN+rVV10 is about 290 to 590 along its axes, against a measured 170 at room temperature (quoted by Železný and others)."], "members": [{"member": "1 Nb for Ti", "note": "By formal charges, its ions' shifts give a polarisation in µC/cm² of 12 in r²SCAN+rVV10, 13.2 in PBEsol and 9.2 in the LDA. Its own record lists a doubt.", "r²SCAN+rVV10": 4.9, "PBEsol": 4.7, "LDA": 6.2}, {"member": "1 Ta for Ti", "note": "Its own record lists a doubt.", "LDA": 6.3}]}, {"quantity": "the permittivity between fields of ±1 MV/cm along the most polarisable axis", "methods_and_checks": ["DFT in VASP at 0 K, in small ordered cells, from structures that the learned potential PET-MAD proposed. Each functional has its own relaxations. Of the checks against measurements that bear on such cells, r²SCAN+rVV10 passed none and missed 1, as the members' records say. A doped cell is one arrangement in one shape of cell, either of which can decide the sign of a change."], "members": [{"member": "1 Nb for Ti", "note": "The field switches it in r²SCAN+rVV10 and PBEsol. Its own record lists a doubt.", "r²SCAN+rVV10": 162.0, "PBEsol": 172.0, "LDA": 136.0}, {"member": "1 Ta for Ti", "note": "The field switches it in PBEsol. Its own record lists a doubt.", "LDA": 132.0}]}, {"quantity": "the gap, in eV", "methods_and_checks": ["DFT in VASP at 0 K, in small ordered cells, from structures that the learned potential PET-MAD proposed. Each functional has its own relaxations, but for the hybrids and any G₀W₀, which are on the r²SCAN+rVV10 structures. Of the checks against measurements that bear on such cells, HSE06 passed 1 and missed none, as the members' records say. A doped cell is one arrangement in one shape of cell, either of which can decide the sign of a change."], "members": [{"member": "1 Nb for Ti", "note": "Its own record lists a doubt.", "r²SCAN+rVV10": 2.82, "PBEsol": 2.45, "LDA": 2.44, "HSE06": 3.97, "dielectric-dependent hybrid": 3.93}, {"member": "1 Ta for Ti", "note": "Its own record lists a doubt.", "r²SCAN+rVV10": 2.88, "PBEsol": 2.5, "LDA": 2.48, "HSE06": 4.05, "dielectric-dependent hybrid": 4.02}], "agreement": {"margin": 0.02, "all methods": {"on_each_member's_sign": {"agree": 2, "disagree": 0}, "on_each_pair's_order": {"agree": 1, "disagree": 0}}, "PBEsol against r²SCAN+rVV10": {"on_each_member's_sign": {"agree": 2, "disagree": 0}, "on_each_pair's_order": {"agree": 1, "disagree": 0}, "mean_difference": -0.375, "mean_absolute_difference_as_percent_of_the_mean_size": 13.2, "mean_absolute_difference_in_changes_between_members_as_percent_of_their_mean_size": 16.7}, "LDA against r²SCAN+rVV10": {"on_each_member's_sign": {"agree": 2, "disagree": 0}, "on_each_pair's_order": {"agree": 1, "disagree": 0}, "mean_difference": -0.39, "mean_absolute_difference_as_percent_of_the_mean_size": 13.7, "mean_absolute_difference_in_changes_between_members_as_percent_of_their_mean_size": 33.3}, "HSE06 against r²SCAN+rVV10": {"on_each_member's_sign": {"agree": 2, "disagree": 0}, "on_each_pair's_order": {"agree": 1, "disagree": 0}, "mean_difference": 1.16, "mean_absolute_difference_as_percent_of_the_mean_size": 40.7, "mean_absolute_difference_in_changes_between_members_as_percent_of_their_mean_size": 33.3}, "dielectric-dependent hybrid against r²SCAN+rVV10": {"on_each_member's_sign": {"agree": 2, "disagree": 0}, "on_each_pair's_order": {"agree": 1, "disagree": 0}, "mean_difference": 1.12, "mean_absolute_difference_as_percent_of_the_mean_size": 39.5, "mean_absolute_difference_in_changes_between_members_as_percent_of_their_mean_size": 50.0}}}]}